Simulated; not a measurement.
{"property": "core-level binding energies and their shifts (XPS)", "surface": "fluorinated monoclinic HfO₂(001), with 7.6 bridging F per nm²", "species": "F2 (fluorine), after a reaction on the surface. It is split into 2 × F (bonded to the surface's Hf). Within the adsorbate 1 F–F bond opened. Within the slab 1 Hf–O and 1 Hf–F bonds opened and 1 O–O bond formed.", "structure_from": "r²SCAN+rVV10 in our DFT code relaxed it, after a search with a learned potential. That search was for the whole adsorbate and met this product on the way, so other products may lie lower, and the barrier to it wasn't calculated. In that functional it lies at -3.50 eV from the clean slab and the free adsorbate.", "series": ["Core levels of the products of the adsorption of fluorinating gases on fluorinated monoclinic HfO₂(001), with 7.6 bridging F per nm², changing the gas", "Core levels of the products of the adsorption of F2 on monoclinic HfO₂(001), changing how the surface is ended"], "slab": "The slab was cut from the bulk crystal, with 4 trilayers, of which the lowest is held. Water was split on it, at places that were sought with the learned potential PET-MAD and ranked in r²SCAN+rVV10, and each OH was then replaced by F. Its back has the same ending, which is held too. Here its cell has 18 F, 56 O and 32 Hf in all, on 1.06 nm², which makes 0.95 of the added species per nm². A form in which half of the F have changed places with O is lower by about 0.01 eV for each F. The clean face is metastable, as a rearranged form of a slab of 104 atoms lies about 0.2 eV lower in r²SCAN+rVV10.", "definition": "A binding energy is the energy that takes one electron out of that atom's core shell, with the other electrons relaxed and the nuclei held, as in the main line of an X-ray photoelectron spectrum (XPS). It counts from the clean face's vacuum level, with the substrate's own lines held where they are on the clean face, as spectra are aligned in practice. A measured spectrum counts from the sample's Fermi level, and so lies several eV lower, so it's the distances between the lines here, the substrate's included, that compare with one. A shift is this line less the other, so that a positive one is a higher binding energy. Its initial-state part is the change in the depth of the shell's Kohn–Sham level without a hole, and its final-state part is the rest, which is negative where the hole is better screened. Satellites, multiplets and vibrations are left out.", "method": "Plane-wave PAW DFT in VASP 6.6.1, in r²SCAN, HSE06 and PBEsol, all on that one structure, with a cutoff of 450 eV, real-space projectors, Gaussian smearing of 0.05 eV, the Γ point, and the Coulomb kernel cut off across the vacuum. The PAW files are F, O and Hf_sv_GW. Each energy is the difference of two self-consistent total energies, with and without the hole (ΔSCF). The hole is spherical and has no spin, and the rest of the core is frozen. The runs have no spin. The electron leaves the slab. Our own classical correction turns the thin slab, with a hole in every cell, into a thick solid with one hole. It treats the hole as a charge in a layered dielectric (after Komsa and Pasquarello, Phys. Rev. Lett. 110, 095505, 2013), whose permittivity is the slab's own answer to a field in r²SCAN. With a hole the bands' fillings are held, with few or no empty bands, so VASP's warnings of too few bands and of their order are expected. The energy is minimised until a step gains under 3 meV, or for at most 16 steps (twice, if those still gain over 30), in PBEsol from the ground state's orbitals, and then in each other functional from the last one's. That aims at the state which grows out of the ground state, though where the hole pulls an empty level down, electrons can drift into it. Charges are Bader's, from critic2, and count the hole's own. They're only a rough guide to a shift, since a hole makes its atom's basin swell, and the border between two atoms of one element moves easily. So a species' gain of Bader electrons overstates what the hole draws from the slab, most of all where its atom is bonded to the surface. A bond here is a distance within about 0.4 Å of the sum of two covalent radii.", "scale": "The calculation gives only differences, so each functional is made to match one measured line of each element, which no shift depends on: F 1s at 694.31 eV in HF gas (as given by Beach, 1985); Hf 4f7/2 at 14.2 eV from the Fermi level in hafnium (as given by the X-Ray Data Booklet), with HSE06 made to match r²SCAN on HfCl4 gas instead; O 1s at 539.9 eV in H2O gas (as given by Ozaki et al., 2016). ", "known_errors": "Our lab check was on OH, water and small molecules on oxides, half of them on TiO₂. r²SCAN missed 14 measured shifts between two lines of one element in one sample by 0.30 eV on average, or 11% of their mean size (HSE06 by 0.31 eV and PBEsol by 0.29 eV), and by 1.1 at most, and had the right sign in 14 of the 14 of 0.2 eV or more. It missed 4 distances between lines of unlike elements by 0.34 eV on average, or 0.16% (HSE06 by 0.26 eV and PBEsol by 0.53 eV), and by 0.5 at most. That met our own marks. It had no case like this one, with such a species on this sort of substrate, so these values' errors may be larger. A transition metal's own line in a compound is less sure: r²SCAN missed 6 measured shifts of Ti, Cr, Fe and Co between gases by 0.45 eV on average, or 18% (HSE06 by 0.30 eV). The scale of Hf is set in a metallic crystal, and carries over to other materials less well. On such scales r²SCAN's binding energies of gases were off from measurements by -0.1 to +0.1 eV for Sn, -1.2 to -0.3 eV for Ti, -1.1 to -0.3 eV for Cr, +0.3 to +0.4 eV for Fe and +0.2 to +0.9 eV for Co (at most 0.3%), and no other element was tested. A distance between such a line and another element's has that error too, and shifts between like compounds should be surer. On the molecules by which we chose the PAW files, r²SCAN's shifts differed on average from those of all-electron PySCF, whose whole core relaxes, by 0.03 eV for F (3%; 8 molecules; 0.01 eV in the final-state part alone), 0.04 eV for Hf (2%; 3 molecules; 0.25 eV in the final-state part alone) and 0.03 eV for O (2%; 8 molecules; 0.05 eV in the final-state part alone). In tests on a few insulators and semiconductors, a line moved by 0.03 eV on average and 0.16 at most with the holes twice as far apart, at the same coverage (21 holes, in PBEsol); by 0.03 eV on average and 0.10 at most with a thicker slab (9 holes, in PBEsol); by 0.01 eV on average and 0.08 at most with a finer k-mesh (15 holes, in PBEsol); by 0.03 eV on average and 0.13 at most with a cutoff of 600 eV and exact projectors (9 holes, in r²SCAN). Between our thin slabs of one compound, the distance of the substrate's own lines from each other varies by up to about 0.4 eV (0.7 in SrTiO₃). No shift of a surface species from a free molecule was checked against measurements, and such a one also has the error of the face's vacuum level. The lines are for this coverage, and include the field of the species in the other cells. In three PBEsol tests outside metals, a quarter of the coverage moved a line by 0.14 to 0.37 eV, or 14 to 27% of the species' change to the vacuum level. A line also depends on its structure: bonds 0.02 Å shorter moved one molecule's Hf 4f by 0.22 eV.", "not_calculated": "The lines of 2 further sorts of atom in or beside the species.", "substrate": {"about": "Its own lines are of a hole on one atom near the clean slab's middle, which is only 5 Å under its outermost atoms, moved by their initial-state shifts to the mean of that element's atoms there.", "binding_energy_eV": {"Hf 4f7/2": {"r²SCAN": 22.56, "HSE06": 22.59, "PBEsol": 22.15}, "O 1s": {"r²SCAN": 536.44, "HSE06": 536.48, "PBEsol": 536.52}}, "standard_deviation_of_those_atoms'_levels_in_r²SCAN_eV": {"Hf": 0.04, "O": 0.17}, "electronic_permittivity_in_the_slab's_middle_in_r²SCAN": 4.3, "change_of_the_vacuum_level_from_the_clean_face's_in_r²SCAN_eV": 0.27}, "lines": [{"line": "F 1s", "atom": "F1", "which_is": "F, bonded to 3 Hf of the surface", "atoms_like_it_with_itself": 1, "bond_lengths_ang": {"surface Hf": [2.09, 2.23, 2.52]}, "height_over_the_clean_face's_outermost_heavy_atom_ang": -1.7, "binding_energy_eV": {"r²SCAN": 691.54, "HSE06": 691.49, "PBEsol": 691.42}, "shifts": [{"from": "free F2's F bonded to F", "eV": {"r²SCAN": -5.21, "HSE06": -5.25, "PBEsol": -5.42}, "initial-state_part_in_r²SCAN_eV": -2.14, "final-state_part_in_r²SCAN_eV": -3.07}], "in_r²SCAN": {"bader_charge_without_and_with_the_hole_e": [-0.78, -0.06], "species'_gain_of_bader_electrons_with_the_hole": 0.26, "correction_for_the_hole's_images_already_included_eV": 2.77}}, {"line": "F 1s", "atom": "F2", "which_is": "F, bonded to 2 Hf of the surface", "atoms_like_it_with_itself": 1, "bond_lengths_ang": {"surface Hf": [2.09, 2.13]}, "height_over_the_clean_face's_outermost_heavy_atom_ang": -0.1, "binding_energy_eV": {"r²SCAN": 691.15, "HSE06": 691.12, "PBEsol": 691.07}, "shifts": [{"from": "free F2's F bonded to F", "eV": {"r²SCAN": -5.59, "HSE06": -5.61, "PBEsol": -5.77}, "initial-state_part_in_r²SCAN_eV": -2.77, "final-state_part_in_r²SCAN_eV": -2.82}], "in_r²SCAN": {"bader_charge_without_and_with_the_hole_e": [-0.73, 0.01], "species'_gain_of_bader_electrons_with_the_hole": 0.26, "correction_for_the_hole's_images_already_included_eV": 2.93}}, {"line": "Hf 4f7/2", "atom": "Hf3", "which_is": "surface Hf bonded to 5 O and F, and to 2 F of the species", "atoms_like_it_with_itself": 1, "bond_lengths_ang": {"O": [1.95, 2.08, 2.23, 2.27, 2.3], "F": [2.17], "species F": [2.13, 2.23]}, "height_over_the_clean_face's_outermost_heavy_atom_ang": -1.4, "binding_energy_eV": {"r²SCAN": 22.75, "HSE06": 22.77, "PBEsol": 22.33}, "shifts": [{"from": "the substrate's own line", "eV": {"r²SCAN": 0.19, "HSE06": 0.18, "PBEsol": 0.18}, "initial-state_part_in_r²SCAN_eV": -0.08, "final-state_part_in_r²SCAN_eV": 0.27}], "in_r²SCAN": {"bader_charge_without_and_with_the_hole_e": [2.69, 2.86], "correction_for_the_hole's_images_already_included_eV": 2.78}}, {"line": "O 1s", "atom": "O4", "which_is": "surface O bonded to O and 3 Hf", "atoms_like_it_with_itself": 1, "bond_lengths_ang": {"O": [1.47], "Hf": [2.2, 2.25, 2.26]}, "height_over_the_clean_face's_outermost_heavy_atom_ang": -2.8, "doubt": "Its energy was slow to settle, probably as electrons drifted into a level that the hole pulls down. So every functional's value may include some or all of that transfer, and a measured line may be split, or lie higher. ", "binding_energy_eV": {"r²SCAN": 539.49, "HSE06": 539.65, "PBEsol": 539.48}, "shifts": [{"from": "the substrate's own line", "eV": {"r²SCAN": 3.05, "HSE06": 3.17, "PBEsol": 2.97}, "initial-state_part_in_r²SCAN_eV": 2.81, "final-state_part_in_r²SCAN_eV": 0.24}], "in_r²SCAN": {"bader_charge_without_and_with_the_hole_e": [-0.76, -0.46], "correction_for_the_hole's_images_already_included_eV": 2.7}}, {"line": "F 1s", "atom": "F5", "which_is": "surface F bonded to Hf", "atoms_like_it_with_itself": 1, "bond_lengths_ang": {"Hf": [1.89]}, "height_over_the_clean_face's_outermost_heavy_atom_ang": 0.9, "binding_energy_eV": {"r²SCAN": 690.39, "HSE06": 690.35, "PBEsol": 690.37}, "in_r²SCAN": {"bader_charge_without_and_with_the_hole_e": [-0.66, 0.06], "correction_for_the_hole's_images_already_included_eV": 3.1}}, {"line": "Hf 4f7/2", "atom": "Hf6", "which_is": "surface Hf bonded to 2 F and 3 O, and to 2 F of the species", "atoms_like_it_with_itself": 1, "bond_lengths_ang": {"F": [1.89, 2.1], "O": [2.11, 2.16, 2.27], "species F": [2.09, 2.09]}, "height_over_the_clean_face's_outermost_heavy_atom_ang": -0.8, "binding_energy_eV": {"r²SCAN": 23.34, "HSE06": 23.41, "PBEsol": 22.88}, "shifts": [{"from": "the substrate's own line", "eV": {"r²SCAN": 0.78, "HSE06": 0.82, "PBEsol": 0.73}, "initial-state_part_in_r²SCAN_eV": 0.23, "final-state_part_in_r²SCAN_eV": 0.55}], "in_r²SCAN": {"bader_charge_without_and_with_the_hole_e": [2.75, 2.96], "correction_for_the_hole's_images_already_included_eV": 2.86}}], "agreement_of_the_functionals": {"shifts_whose_sign_they_agree_on": 5, "shifts_whose_sign_they_disagree_on": 0, "their_mean_span": "0.14 eV, or 5% of the shifts' mean size"}, "clean_face's_top_atoms'_binding_energies_in_r²SCAN_eV": ["F bonded to 2 Hf, 0.0 Å deep: 690.91", "Hf bonded to 4 O and 2 F, 1.1 Å deep: 22.73", "O bonded to 2 Hf, 0.2 Å deep: 535.68", "Hf bonded to 5 O and 2 F, 1.4 Å deep: 22.87", "O bonded to 3 Hf, 1.7 Å deep: 536.38", "O bonded to 4 Hf, 2.5 Å deep: 536.84", "F bonded to 2 Hf, 0.6 Å deep: 691.46"], "structure": {"about": "In Å, with z along the outward normal. The atoms with lines are numbered, and the rest of the species and the slab's nearest atoms follow.", "cell_ang": [[10.179, 0.0, 0.0], [0.0, 10.368, 0.0], [0.0, 0.0, 22.0]], "atoms": ["F1 0.00 0.00 0.00", "F2 -0.91 -1.41 1.63", "Hf3 0.62 -2.12 0.33", "O4 -3.58 1.70 -1.02", "F5 -1.71 1.18 2.62", "Hf6 -1.84 0.34 0.94", "O -3.63 1.43 0.42", "O 1.48 -3.40 1.52", "O -1.03 -3.31 -0.09", "F -3.45 -0.74 1.76", "O -1.19 2.12 0.01", "F 1.69 -0.86 1.74", "Hf -4.05 0.03 -2.37", "O 2.19 -0.96 -0.74", "Hf -1.78 2.74 -1.89", "Hf -4.62 3.26 0.24", "O -0.05 -1.60 -1.77", "O -2.80 -0.91 -0.70", "O 1.72 -3.60 -1.03", "Hf 0.99 0.03 -2.32", "O 1.68 1.62 -1.03", "O -3.00 1.64 -3.53", "O -3.01 4.30 -0.77", "O -5.72 1.26 -2.67", "Hf 2.61 0.59 0.60", "O 1.41 1.80 1.53", "O -6.23 2.06 0.04", "O -5.37 3.97 -1.50", "O -0.67 1.21 -2.64", "Hf 2.68 -4.56 0.60"]}, "run_times": ["the ground state of a slab in VASP, in PBEsol and then r²SCAN and then HSE06, with its answer to a field (106 atoms): 2,376 s on 16 vCPUs (AMD EPYC).", "a core hole of a slab in VASP, in PBEsol and then r²SCAN and then HSE06, 6 runs (106 atoms): 1,117 to 1,875 s each on 16 vCPUs (AMD EPYC, Intel Xeon)."]}